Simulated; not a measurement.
{"material": "amorphous As₃₅Ge₁₃Se₅₂", "family": "infrared chalcogenide glasses", "design": {"base": "Se", "second": "As", "second_percent": 35, "third": "Ge", "third_percent": 13, "fourth": null, "fourth_percent": 0}, "nominal_atomic_percent": {"As": 35.0, "Ge": 13.0, "Se": 52.0}, "method": "A learned potential (a NEP) cooled 6 melts of about 100 atoms (starting temperature 1200 K) at 0.7 K/ps, under 0.3 GPa, and another, PET-MAD, annealed them. r²SCAN+rVV10 then relaxed each glass's atoms and volume at 0 K. The melts were cooled under a load, which was chosen to bring six trial glasses near their measured densities. So fast a quench leaves more disorder than a real glass has, and the composition may really crystallise or unmix. VASP then calculated the cells in r²SCAN+rVV10 at one k-point, without spin. A cell counts as relaxed if no force is over 0.15 eV/Å. A learned potential proposes how the ions follow a strain or a field, and directions in which it slides are pinned. That can leave one cell's modulus a fifth too high. The moduli are Voigt's averages, an upper bound. Neighbours are counted within 0.4 Å of the sum of their covalent radii but not across four-membered rings, and their means are over the atoms. The mean bond length averages each kind of bond's median. The formation energy is from the elements' crystals and molecules, whose runs had their own cutoff and k-meshes, with no correction. The electrons' responses are plain r²SCAN's. The spectrum is of independent electrons on a finer mesh, with the empty bands raised by HSE06's shift. Tauc's line is fitted where α is 100,000 to 400,000 per cm. The index is at 1550 nm, from that spectrum alone. The index leaves out the defects' absorption, below the Tauc gap or under 0.25 eV in r²SCAN. A nearly gapless cell's index can be a fifth from the others'.", "check_against_measurements": {"summary": "Against measurements on chalcogenide films and glasses, this method's mean error, and its root-mean-square error in a change, were: density 3% low and 4% (32 cases, and 1 with no value); Young's modulus 14% low and 20% (32 cases); index 7% high and 11% (18 cases); dielectric constant κ 4% high and 24% (8 cases, and 2 with no value); Tauc gap 22% low and 29% (27 cases). Over amorphous materials of all sorts, they were 1% high and 2% for 50 bond lengths, and 1% high and 13% for 53 coordination numbers. Between like materials the Tauc gap did no better than predicting no change. There were too few cases to judge dielectric constant κ. No formation energy or thermal conductivity was compared.", "properties": {"density": {"bar": "met", "least_change_taken_as_resolved": "10%"}, "Young's modulus": {"bar": "missed, with an error in a change of 20%, against a bar of 13% and 44% for predicting no change", "least_change_taken_as_resolved": "22%"}, "refractive index": {"bar": "missed, with an error in a change of 11%, against a bar of 3.5% and 22% for predicting no change", "least_change_taken_as_resolved": "13%"}, "mean bond length": {"bar": "missed, with an error in a change of 2.7% among films, against a bar of 2% and 22% for predicting no change", "least_change_taken_as_resolved": "4%"}, "mean coordination number": {"bar": "missed, with an error in a change of 13% (15% among films), against a bar of 10% and 69% for predicting no change", "least_change_taken_as_resolved": "17%"}}, "failed": {"Tauc gap, between like materials": "an error in a change of 29%, against a bar of 9% and 24% for predicting no change"}}, "remarks": ["Tauc's line is fitted to the cells' mean r²SCAN spectrum of independent electrons, raised by that much, where α is 100,000 to 400,000 cm⁻¹."], "density_g_per_cm3": {"mean": 4.343, "standard_error": 0.045, "cells": 6}, "youngs_modulus_gpa": {"mean": 16.199, "standard_error": 1.426, "cells": 6}, "refractive_index": {"mean": 2.833, "standard_error": 0.033, "cells": 4}, "static_dielectric_constant": {"mean": 10.887, "standard_error": 0.589, "cells": 4}, "tauc_gap_ev": {"mean": 1.473, "standard_error": 0.034, "cells": 4}, "mean_coordination": {"mean": 2.607, "standard_error": 0.006, "cells": 6}, "mean_bond_length_angstrom": {"mean": 2.422, "standard_error": 0.002, "cells": 6}, "formation_energy_ev_per_atom": {"mean": -0.076, "standard_error": 0.003, "cells": 6}, "reuss_lower_bound_on_youngs_modulus_gpa": 13.832, "neighbours": {"As": {"As": {"number": 1.2, "median_distance_angstrom": 2.508}, "Ge": {"number": 0.143, "median_distance_angstrom": 2.48}, "Se": {"number": 1.667, "median_distance_angstrom": 2.419}}, "Ge": {"As": {"number": 0.385, "median_distance_angstrom": 2.48}, "Ge": {"number": 0.026, "median_distance_angstrom": 2.479}, "Se": {"number": 3.526, "median_distance_angstrom": 2.382}}, "Se": {"As": {"number": 1.122, "median_distance_angstrom": 2.419}, "Ge": {"number": 0.881, "median_distance_angstrom": 2.382}}}, "spectrum": {"note": "Near and below the gap it includes the defect states that so fast a quench leaves.", "photon_energy_ev": [0.5, 1.0, 1.5, 2.0, 2.5, 3.0, 3.5, 4.0, 4.5], "epsilon_2": [0.0, 0.473, 0.842, 2.097, 4.368, 6.49, 8.06, 8.954, 9.581]}, "notes_on_the_results": {"remarks": ["HSE06's highest filled and lowest empty levels at Γ, which may be a defect's, lie 1.15, 1.39, 0.81, 0.63 eV apart in the cells. It puts the six levels on each side of the gap 0.47 eV further apart, on average, than r²SCAN does.", "The cells' own indices are 2.864, 2.733, 2.881, 2.850, and those cells' mean density is 4.386 g/cm³."]}, "run_times": ["melt and quench on a learned NEP in LAMMPS, and an anneal on PET-MAD-S 1.6, 6 runs (98 to 102 atoms): 989 to 1,809 s each on 4 vCPUs (AMD EPYC).", "r²SCAN+rVV10 relaxation in VASP, 6 runs (98 to 102 atoms): 488 to 1,731 s each on 16 vCPUs (AMD EPYC, Intel Xeon).", "r²SCAN response to a field in VASP, 4 runs (98 to 102 atoms): 1,156 to 3,059 s each on 16 vCPUs (AMD EPYC, Intel Xeon).", "r²SCAN+rVV10 force constants in VASP, 4 runs (98 to 102 atoms): 624 to 737 s each on 16 vCPUs (AMD EPYC).", "r²SCAN+rVV10 elastic constants in VASP, 6 runs (98 to 102 atoms): 666 to 1,171 s each on 16 vCPUs (AMD EPYC, Intel Xeon).", "HSE06 levels in VASP, 4 runs (98 to 102 atoms): 275 to 319 s each on 16 vCPUs (AMD EPYC).", "r²SCAN optical spectrum in VASP, 4 runs (98 to 102 atoms): 355 to 596 s each on 16 vCPUs (AMD EPYC, Intel Xeon)."]}